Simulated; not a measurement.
{"series": "H that leaves one passivated site, to end in a nearby bond (at H108, a dangling bond on Si, backed by three Si) in a stack of Al₂O₃ on Si(001), by the charge", "what_changes": "the charge", "about": "These values are gathered from the members' own records, and the series may have further members that aren't given here. A pair of members is compared in the methods that have both. The methods disagree on it if two put it in opposite orders, each by more than any stated margin, and it's otherwise too close to tell if one is within that margin. Signs are counted likewise. A percentage is null where the mean size is within the margin. Agreement between methods doesn't show that they're right.", "quantities": [{"quantity": "the reverse barrier, in eV", "methods_and_checks": [{"for": ["no added charge"], "about": "Plane-wave PAW DFT, with waves that fade out about a cutoff of 510 eV and end at 561, the one k-point (¼, ¼, ¼) and 0.01 eV of Gaussian smearing. A learned potential proposed each route, and r²SCAN and HSE06 each relaxed its ends and its elastic band, unless a member's note says otherwise. The other hybrids are single points on HSE06's path, and the other functionals on r²SCAN's. Each member has its own lowest route, so the partner atoms can differ, as well as what the series changes. A route has a start and an end. Each is this route's own local minimum, with the reactants or the products side by side, and their lowest form can lie well under it. Against 10 measured activation energies of H₂'s reaction with dangling bonds and of the H's loss, with zero-point terms, HSE06 was 0.35 eV off on average (16% of their size). That missed our marks, but beat predicting no change between like cases. The others' mean misses were: HISS 0.36 eV (17%), r²SCAN 0.39 eV (18%). At the Si and Ge of a channel, its barriers counted from H₂ in the gas were on average 0.33 eV too low (21%), and its energies to free an H atom 0.48 eV too high (18%). Some of the measured barriers count from H₂ dissolved in the oxide, which could move that first error by 0.1 eV (6%) either way. Those are all in Si, SiGe, SiC or SiO₂, and no other material's, passivant's or step's energy was checked. On Al₂O₃ on Si(001): The disorder of so small a cell leaves a built-in field of about 0.7 V/nm in the film, in HSE06, which shifts its levels with depth."}, {"for": ["+1"], "about": "Plane-wave PAW DFT, with waves that fade out about a cutoff of 510 eV and end at 561, the one k-point (¼, ¼, ¼) and 0.01 eV of Gaussian smearing. A learned potential proposed each route, and r²SCAN and HSE06 each relaxed its ends and its elastic band, unless a member's note says otherwise. The other hybrids are single points on HSE06's path, and the other functionals on r²SCAN's. Each member has its own lowest route, so the partner atoms can differ, as well as what the series changes. A route has a start and an end. Each is this route's own local minimum, with the reactants or the products side by side, and their lowest form can lie well under it. Against 10 measured activation energies of H₂'s reaction with dangling bonds and of the H's loss, with zero-point terms, HSE06 was 0.35 eV off on average (16% of their size). That missed our marks, but beat predicting no change between like cases. The others' mean misses were: HISS 0.36 eV (17%), r²SCAN 0.39 eV (18%). At the Si and Ge of a channel, its barriers counted from H₂ in the gas were on average 0.33 eV too low (21%), and its energies to free an H atom 0.48 eV too high (18%). Some of the measured barriers count from H₂ dissolved in the oxide, which could move that first error by 0.1 eV (6%) either way. Those are all in Si, SiGe, SiC or SiO₂, and no other material's, passivant's or step's energy was checked. For Al₂O₃ on Si(001), the HSE06 barrier for holes from Si into amorphous Al₂O₃, as a mean over its interfaces, is 0.44 eV (14%) under the median of 4 laboratories' measurements, which span 0.8 eV. For Al₂O₃ on Si(001), the HSE06 barrier for electrons from the valence edge of Si into amorphous Al₂O₃, as a mean over its interfaces, is 0.74 eV (22%) under the median of 2 laboratories' measurements. On Al₂O₃ on Si(001): The disorder of so small a cell leaves a built-in field of about 0.7 V/nm in the film, in HSE06, which shifts its levels with depth."}], "members": [{"member": "no added charge", "note": "It breaks Si91–Si100 and Si97–H256. It forms Si91–H256, Si97–Al127 and Si100–H256. In HSE06 Si97 doesn't end bare, but bonded to Al127 too. In r²SCAN another route's end, with the products placed otherwise, lies 0.20 eV under this one's, so the barrier from there is that much higher.", "HSE06": 0.51, "HISS": 0.64, "r²SCAN": 0.46, "RPBE": 0.33}, {"member": "+1", "note": "It breaks Si91–Si100 and Si97–H256. It forms Si91–H256 and Si100–H256. In r²SCAN another route's end, with the products placed otherwise, lies 0.21 eV under this one's, so the barrier from there is that much higher.", "HSE06": 0.46, "HISS": 0.61, "r²SCAN": 0.41}], "agreement": {"margin": 0.05, "all methods": {"on_each_member's_sign": {"agree": 2, "disagree": 0}, "on_each_pair's_order": {"agree": 0, "disagree": 0, "too_close_to_tell": 1}}, "HISS against HSE06": {"on_each_member's_sign": {"agree": 2, "disagree": 0}, "on_each_pair's_order": {"agree": 0, "disagree": 0, "too_close_to_tell": 1}, "mean_difference": 0.14, "mean_absolute_difference_as_percent_of_the_mean_size": 28.9, "mean_absolute_difference_in_changes_between_members_as_percent_of_their_mean_size": null}, "r²SCAN against HSE06": {"on_each_member's_sign": {"agree": 2, "disagree": 0}, "on_each_pair's_order": {"agree": 0, "disagree": 0, "too_close_to_tell": 1}, "mean_difference": -0.05, "mean_absolute_difference_as_percent_of_the_mean_size": 10.3, "mean_absolute_difference_in_changes_between_members_as_percent_of_their_mean_size": null}}}, {"quantity": "the top's height over the separated reactants, with the site neutral, any molecule in the gas and any carrier at the band edge of Si, in eV", "methods_and_checks": [{"for": ["no added charge"], "about": "Plane-wave PAW DFT, with waves that fade out about a cutoff of 510 eV and end at 561, the one k-point (¼, ¼, ¼) and 0.01 eV of Gaussian smearing. A learned potential proposed each route, and r²SCAN and HSE06 each relaxed its ends and its elastic band, unless a member's note says otherwise. The other hybrids are single points on HSE06's path, and the other functionals on r²SCAN's. Each member has its own lowest route, so the partner atoms can differ, as well as what the series changes. A route has a start and an end. Each is this route's own local minimum, with the reactants or the products side by side, and their lowest form can lie well under it. Against 10 measured activation energies of H₂'s reaction with dangling bonds and of the H's loss, with zero-point terms, HSE06 was 0.35 eV off on average (16% of their size). That missed our marks, but beat predicting no change between like cases. The others' mean misses were: HISS 0.36 eV (17%), r²SCAN 0.39 eV (18%). At the Si and Ge of a channel, its barriers counted from H₂ in the gas were on average 0.33 eV too low (21%), and its energies to free an H atom 0.48 eV too high (18%). Some of the measured barriers count from H₂ dissolved in the oxide, which could move that first error by 0.1 eV (6%) either way. Those are all in Si, SiGe, SiC or SiO₂, and no other material's, passivant's or step's energy was checked. On Al₂O₃ on Si(001): The disorder of so small a cell leaves a built-in field of about 0.7 V/nm in the film, in HSE06, which shifts its levels with depth."}, {"for": ["+1"], "about": "Plane-wave PAW DFT, with waves that fade out about a cutoff of 510 eV and end at 561, the one k-point (¼, ¼, ¼) and 0.01 eV of Gaussian smearing. A learned potential proposed each route, and r²SCAN and HSE06 each relaxed its ends and its elastic band, unless a member's note says otherwise. The other hybrids are single points on HSE06's path, and the other functionals on r²SCAN's. Each member has its own lowest route, so the partner atoms can differ, as well as what the series changes. A route has a start and an end. Each is this route's own local minimum, with the reactants or the products side by side, and their lowest form can lie well under it. Against 10 measured activation energies of H₂'s reaction with dangling bonds and of the H's loss, with zero-point terms, HSE06 was 0.35 eV off on average (16% of their size). That missed our marks, but beat predicting no change between like cases. The others' mean misses were: HISS 0.36 eV (17%), r²SCAN 0.39 eV (18%). At the Si and Ge of a channel, its barriers counted from H₂ in the gas were on average 0.33 eV too low (21%), and its energies to free an H atom 0.48 eV too high (18%). Some of the measured barriers count from H₂ dissolved in the oxide, which could move that first error by 0.1 eV (6%) either way. Those are all in Si, SiGe, SiC or SiO₂, and no other material's, passivant's or step's energy was checked. For Al₂O₃ on Si(001), the HSE06 barrier for holes from Si into amorphous Al₂O₃, as a mean over its interfaces, is 0.44 eV (14%) under the median of 4 laboratories' measurements, which span 0.8 eV. For Al₂O₃ on Si(001), the HSE06 barrier for electrons from the valence edge of Si into amorphous Al₂O₃, as a mean over its interfaces, is 0.74 eV (22%) under the median of 2 laboratories' measurements. On Al₂O₃ on Si(001): The disorder of so small a cell leaves a built-in field of about 0.7 V/nm in the film, in HSE06, which shifts its levels with depth."}], "members": [{"member": "no added charge", "note": "It breaks Si91–Si100 and Si97–H256. It forms Si91–H256, Si97–Al127 and Si100–H256. In HSE06 Si97 doesn't end bare, but bonded to Al127 too. In r²SCAN another route's end, with the products placed otherwise, lies 0.20 eV under this one's, so the barrier from there is that much higher.", "HSE06": 1.98, "HISS": 2.24, "r²SCAN": 1.9, "RPBE": 1.73}, {"member": "+1", "note": "It breaks Si91–Si100 and Si97–H256. It forms Si91–H256 and Si100–H256. In r²SCAN another route's end, with the products placed otherwise, lies 0.21 eV under this one's, so the barrier from there is that much higher.", "HSE06": 1.82, "HISS": 1.86, "r²SCAN": 1.93}], "agreement": {"margin": 0.05, "all methods": {"on_each_member's_sign": {"agree": 2, "disagree": 0}, "on_each_pair's_order": {"agree": 0, "disagree": 0, "too_close_to_tell": 1}}, "HISS against HSE06": {"on_each_member's_sign": {"agree": 2, "disagree": 0}, "on_each_pair's_order": {"agree": 1, "disagree": 0}, "mean_difference": 0.15, "mean_absolute_difference_as_percent_of_the_mean_size": 7.9, "mean_absolute_difference_in_changes_between_members_as_percent_of_their_mean_size": 137.5}, "r²SCAN against HSE06": {"on_each_member's_sign": {"agree": 2, "disagree": 0}, "on_each_pair's_order": {"agree": 0, "disagree": 0, "too_close_to_tell": 1}, "mean_difference": 0.015, "mean_absolute_difference_as_percent_of_the_mean_size": 5.0, "mean_absolute_difference_in_changes_between_members_as_percent_of_their_mean_size": 118.8}}}]}